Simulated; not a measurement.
{"formula": "TaVP", "space_group": "P-62m", "property": "electric field gradients and quadrupole couplings", "method": {"name": "r²SCAN", "program": "dft", "known_error": "In our tests on 74 crystals, 83 quadrupole couplings of various elements lay typically 10% from the measured ones, and within 25% four times in five, though small ones can be far off."}, "notes": ["The gradients are for atoms at rest. Vzz is the tensor's principal value of largest size. A coupling is the size of eQVzz/h, for the isotope's tabulated quadrupole moment Q (Stone, IAEA, INDC(NDS)-0833, 2021). A site's number counts its element's sites in the structure's order.", "Spin–orbit coupling is left out, which can move the gradients at and beside Ta. In our tests it moved some heavy elements' by next to nothing, and Bi's in Bi₂Se₃ by over half."], "caution": "Some of these results are doubtful; see the notes after them.", "values": {"sites": {"Ta": {"Vzz_1e21_V_per_m2": 14.2, "asymmetry": 0.49, "isotope": "181Ta", "quadrupole_coupling_size_MHz": 1085, "highest_NQR_line_MHz": 227}, "V": {"Vzz_1e21_V_per_m2": 1.2, "asymmetry": 0.49, "Vzz_axis": "along c", "isotope": "51V", "quadrupole_coupling_size_MHz": 1.51, "highest_NQR_line_MHz": 0.317}, "P1": {"Vzz_1e21_V_per_m2": -2.6, "asymmetry": 0.0}, "P2": {"Vzz_1e21_V_per_m2": -0.79, "asymmetry": 0.0}}}, "structure": {"cell": {"a": 6.557, "c": 3.322}, "sites": [["Ta", "3f", 0.4054, 0, 0], ["V", "3g", 0.7469, 0, 0.5], ["P", "1a", 0, 0, 0], ["P", "2d", "1/3", "2/3", 0.5]], "relaxed_in": "r²SCAN", "starting_structure": "a calculated one from the Open Quantum Materials Database"}, "ground_state": {"method": "r²SCAN", "program": "dft", "energy_above_hull_meV_per_atom": 22, "magnetic_order": "none"}, "notes_on_the_results": {"notes": ["By Löwdin's projections, V's d orbitals hold 4.17 electrons, and dxy + dx²−y² − (dxz + dyz)/2 − dz² is +0.03, with z along the axis of Vzz. These counts move charge from anions to cations, so they compare only between sites with like neighbours, and to about 0.03 electron. A positive imbalance makes Vzz more positive, but uneven p orbitals, which aren't counted, often outweigh it.", "At Ta, P1 and P2, a coarser mesh of k-points may change the gradient by up to a quarter, or by 0.04 × 10²¹ V/m² where it is small.", "The remaining notes are on the crystal's structure and ground state.", "The crystal lies 22 meV per atom above another structure of this formula, one from the Materials Project in space group Pnma."]}, "run_times": {"this_property": ["r²SCAN single point with electric field gradients (9 atoms, 4,225 k-points): 17 s on 16 vCPUs (Intel Xeon).", "r²SCAN single point with electric field gradients (9 atoms, 1,900 k-points): 30 s on 4 vCPUs (AMD EPYC).", "r²SCAN single point (9 atoms, 960 k-points): 37 s on 4 vCPUs (Intel Xeon).", "Together these used 9.0 vCPU-minutes."]}}